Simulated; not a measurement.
{"property": "hyperfine couplings of a paramagnetic defect, as ESR and ENDOR would see them", "host": "α-quartz SiO₂", "formula": "SiO2", "defect": "S on a site of O next to Sn on a site of Si", "symbol": "S_O–Sn_Si", "charge": 1, "spin_S": "1/2", "method": "Every coupling is calculated by DFT, and not measured, in the plane-wave PAW program VASP 6.6.1 (a patched build), with the tensors as in Szász, Hornos, Marsman and Gali (Phys. Rev. B 88, 075202). Each is under its method's name: the screened hybrid HSE06; DD-PBE0, an unscreened hybrid with a share of 1/ε∞ = 0.417 of exact exchange (with ε∞ from r²SCAN in our DFT code); the meta-GGA r²SCAN; or the GGA PBEsol. With less exact exchange a trapped carrier tends to spread further. The cell has 144 sites, on r²SCAN's lattice from our DFT code, with the Γ point alone, a cutoff of 400 eV and the PAW files O, S_GW, Si_GW and Sn_d_GW. The starting structure and the spin came from an earlier search over sites, shapes and spins, in r²SCAN and HSE06 in our DFT code. HSE06 relaxed it at that spin, aiming at forces under 0.05 eV/Å. Each method was then made self-consistent at that one structure and spin, from HSE06's orbitals. The contact term includes VASP's perturbative term for the core's polarisation at O, which VASP finds with a GGA's potential in every method. It leaves out the frozen core's polarisation at S, Si and Sn. The calculation is scalar-relativistic, with no spin–orbit coupling, and so has no g shift and no orbital term. It has no vibrations either. Nuclear spins, moments and abundances are from EasySpin's table, after Stone (IAEA INDC(NDS)-0658 and 0650).", "lab_check": "For nuclei other than transition-metal guests' own, the method passed its check against 73 measured couplings of 45 centres: HSE06's median error in a coupling's size was 7%, with 65 within 30%. DD-PBE0's was 7%, r²SCAN's 10% and PBEsol's 19%. HSE06's median error in 16 measured quadrupole couplings' sizes was 8%, and 58 of 71 centres had the point group of their source's model. Signs weren't checked, and many of the measured values were read from abstracts or from others' tables. Another 8 measured centres have no finished calculation.", "known_error": "In tests in HSE06 on a few centres, the largest coupling of the atom with the most spin changed by up to 7% in a cell twice as large (5 centres, in SiC, AlN, Si₃N₄ and HfO₂), by up to 3% with a higher cutoff and finer grids (9 centres), and by under 1% when relaxed further (10). In the first two of those tests, weaker couplings changed by up to 11% and 6%. All of those were at the Γ point. For five more centres in smaller cells of InGaZnO₄, In₂O₃ and ZnO, three of them at a mean-value point, the higher cutoff and finer grids changed none by over 4%. In narrower gaps the spin reaches further, and the errors are larger: for Se⁺ in Si, in PBEsol, 512 sites on a mesh changed the nearest Si's coupling by about 20%, and a weaker one by over a factor of two. Each PAW file was tested on a few small radicals or free ions, against all-electron X2C in PySCF in the same functional, with the coupling's operator by our own code. Each isotope below has VASP's error in a for the worst test with s-like spin, and for the worst with pure p or d spin, whose a comes from polarisation alone, where there was such a test. Those errors are percentages of the all-electron HSE06 value, and a positive one lies on the side away from zero. With p or d spin, much of r²SCAN's and PBEsol's difference from HSE06 in a is this error in the core's treatment, so b and the atoms' spins compare the functionals more fairly. The field gradients weren't tested in that way. Quadrupole couplings of B, Zn, Ga, Ge and In may be somewhat off. Searching 61 defects again, with three times the random moves, found a lower state at 7 of their 183 stable charges (4%).", "definitions": "Couplings are for H = S·A·I, with the state's whole spin S, and include the sign of the isotope's magnetic moment. The isotropic part a is the contact term. The axial part b is half of the dipolar principal value of largest size, so an axial tensor has a + 2b along its axis and a − b across it. At g = 2, 28.0 MHz splits a line by 1 mT. Vzz is the electric field gradient's principal value of largest size, and η is |Vxx − Vyy|/|Vzz|. In the methods other than HSE06, b and Vzz are from the principal values whose axes lie nearest to HSE06's. An atom's spin is the net spin, in electrons, of all the space that is nearer to it than to any other atom, so a vacancy's is shared among its neighbours. The parts by angular momentum are those within its PAW sphere, which misses much of a diffuse orbital and can take in some of a neighbour's. Places are in Å from the defect's middle. They and the axes are in the Cartesian frame of the primitive cell below. A small v is a vacancy.", "structure_in_HSE06": {"in_words": "One S lies 0.69 Å from a 2-fold site of O, with 1 Si at 2.17 Å and 1 Sn at 2.45 Å. One Sn lies 0.47 Å from a 4-fold site of Si, with 3 O at 1.88 to 1.91 Å and 1 S at 2.45 Å. Those two atoms are 2.45 Å apart.", "atoms_as_element_x_y_z_spin": ["S 0.92 -0.18 0.79 0.85", "Sn -0.92 0.18 -0.79 0.00", "O -1.89 -1.37 -1.23 0.00", "O -1.92 1.42 0.21 0.01", "O 0.39 0.66 -2.08 0.03", "Si 1.06 -2.27 1.34 0.00"]}, "spin_on_all_atoms_by_element": {"HSE06": {"O": 0.16, "S": 0.85, "Si": 0.0, "Sn": -0.01}, "DD-PBE0": {"O": 0.12, "S": 0.88, "Si": 0.0, "Sn": -0.01}, "r²SCAN": {"O": 0.21, "S": 0.8, "Si": -0.01, "Sn": -0.01}, "PBEsol": {"O": 0.28, "S": 0.72, "Si": 0.0, "Sn": 0.0}}, "isotopes": {"¹¹⁹Sn": {"I": "1/2", "γ/2π_MHz/T": -15.966, "natural_abundance_percent": 8.59, "tests_on_radicals": {"with s-like spin": {"all_electron_a_in_HSE06_MHz": -4108, "VASP's_error_percent": {"HSE06": -2, "r²SCAN": -3, "PBEsol": 4}}, "with pure p spin": {"all_electron_a_in_HSE06_MHz": -1134, "VASP's_error_percent": {"HSE06": -9, "r²SCAN": -22, "PBEsol": 8}}, "VASP's_error_in_b_in_HSE06_percent": 0}}, "³³S": {"I": "3/2", "γ/2π_MHz/T": 3.272, "Q_barn": -0.0678, "natural_abundance_percent": 0.76, "tests_on_radicals": {"with s-like spin": {"all_electron_a_in_HSE06_MHz": 230, "VASP's_error_percent": {"HSE06": 1, "r²SCAN": -3, "PBEsol": 3}}, "with pure p spin": {"all_electron_a_in_HSE06_MHz": 34.3, "VASP's_error_percent": {"HSE06": -1, "r²SCAN": -18, "PBEsol": 18}}, "VASP's_error_in_b_in_HSE06_percent": 0}}, "¹⁷O": {"I": "5/2", "γ/2π_MHz/T": -5.774, "Q_barn": -0.0256, "natural_abundance_percent": 0.038, "tests_on_radicals": {"with s-like spin": {"all_electron_a_in_HSE06_MHz": -275, "VASP's_error_percent": {"HSE06": 3, "r²SCAN": 15, "PBEsol": 6}}, "with pure p spin": {"all_electron_a_in_HSE06_MHz": -58.8, "VASP's_error_percent": {"HSE06": 5, "r²SCAN": 69, "PBEsol": 19}}, "VASP's_error_in_b_in_HSE06_percent": 2}}, "²⁹Si": {"I": "1/2", "γ/2π_MHz/T": -8.465, "natural_abundance_percent": 4.6832, "tests_on_radicals": {"with s-like spin": {"all_electron_a_in_HSE06_MHz": -416, "VASP's_error_percent": {"HSE06": 1, "r²SCAN": -5, "PBEsol": 2}}, "with pure p spin": {"all_electron_a_in_HSE06_MHz": -145, "VASP's_error_percent": {"HSE06": 3, "r²SCAN": -15, "PBEsol": 8}}, "VASP's_error_in_b_in_HSE06_percent": -1}}}, "about_the_shells": "No symmetry was imposed on the runs. The approximate point group has those of the crystal's operations that keep the nearby atoms within 0.07 Å (0.2 Å in a flexible network, if its bonds match), and the main spins and their couplings within 15%, in HSE06 or on a mesh if one was run. Spins and tensors are averaged over it, since the supercell and its k-point often have less symmetry than the defect. Where they split like nuclei by more than that, the group found is too low. A shell is the nuclei of one element that lie about as far from the defect's middle and whose principal values match within about 5% of the largest, by symmetry or by chance. Its values are their mean, and its place, neighbours and axis are those of one of them. Only the defect's own atoms, those with the most spin and the most strongly coupled are given, and none that lies nearly as close to the defect's image in the next cell. The values are for one frozen structure, whose spin can be gathered on fewer atoms than ESR finds. A real centre that hops or tunnels between like distortions shows their average, and one on another of the host's sites may differ.", "approximate_point_group": "C1", "shells": [{"nucleus": "¹¹⁹Sn", "count": 1, "role": "the defect's own", "place_Å": "-0.92 0.18 -0.79", "from_the_nearest_atom_with_the_most_spin_Å": 2.45, "neighbours": "3 O at 1.88 to 1.91 Å and 1 S at 2.45 Å", "spin_on_each_atom": {"HSE06": -0.005, "DD-PBE0": -0.005, "r²SCAN": -0.007, "PBEsol": -0.004}, "spin_in_its_sphere_in_HSE06": {"s": -0.004, "p": -0.008, "f": 0.002}, "isotropic_a_MHz": {"HSE06": 171, "DD-PBE0": 172, "r²SCAN": 167, "PBEsol": 181}, "axial_b_MHz": {"HSE06": 10.2, "DD-PBE0": 11.2, "r²SCAN": 10.8, "PBEsol": 7.96}, "principal_values_in_HSE06_MHz": [191, 162, 159], "axis_of_b_in_HSE06": "0.67 -0.26 0.69"}, {"nucleus": "³³S", "count": 1, "role": "the defect's own and the one with the most spin in HSE06", "place_Å": "0.92 -0.18 0.79", "neighbours": "1 Si at 2.17 Å and 1 Sn at 2.45 Å", "spin_on_each_atom": {"HSE06": 0.849, "DD-PBE0": 0.884, "r²SCAN": 0.8, "PBEsol": 0.718}, "spin_in_its_sphere_in_HSE06": {"s": 0.017, "p": 0.521, "d": 0.002}, "isotropic_a_MHz": {"HSE06": 19.7, "DD-PBE0": 27.4, "r²SCAN": 50.6}, "axial_b_MHz": {"HSE06": 83.5, "DD-PBE0": 86.1, "r²SCAN": 78.2, "PBEsol": 71.1}, "principal_values_in_HSE06_MHz": [187, -65.1, -62.4], "axis_of_b_in_HSE06": "-0.58 0.14 0.80", "quadrupole_coupling_eQVzz/h_MHz": {"HSE06": -32.3, "DD-PBE0": -34.3, "r²SCAN": -28.9, "PBEsol": -23.8}, "η_in_HSE06": 0.46}, {"nucleus": "¹⁷O", "count": 1, "place_Å": "0.40 0.69 3.63", "from_the_nearest_atom_with_the_most_spin_Å": 3.02, "neighbours": "2 Si at 1.62 to 1.63 Å", "spin_on_each_atom": {"HSE06": 0.034, "DD-PBE0": 0.028, "r²SCAN": 0.042, "PBEsol": 0.051}, "spin_in_its_sphere_in_HSE06": {"s": 0.002, "p": 0.025}, "isotropic_a_MHz": {"HSE06": -15.6, "DD-PBE0": -15.4, "r²SCAN": -18.9, "PBEsol": -15.2}, "core's_part_of_a_in_HSE06_MHz": 3.95, "axial_b_MHz": {"HSE06": -5.22, "DD-PBE0": -4.23, "r²SCAN": -6.72, "PBEsol": -7.62}, "principal_values_in_HSE06_MHz": [-26.0, -10.4, -10.3], "axis_of_b_in_HSE06": "0.01 0.51 0.86", "quadrupole_coupling_eQVzz/h_MHz": {"HSE06": -5.27, "DD-PBE0": -5.42, "r²SCAN": -4.97, "PBEsol": -4.86}, "η_in_HSE06": 0.37}, {"nucleus": "²⁹Si", "count": 1, "place_Å": "1.06 -2.27 1.34", "from_the_nearest_atom_with_the_most_spin_Å": 2.17, "neighbours": "3 O at 1.58 to 1.59 Å and 1 S at 2.17 Å", "spin_on_each_atom": {"HSE06": -0.001, "DD-PBE0": 0.0, "r²SCAN": -0.004, "PBEsol": 0.0}, "spin_in_its_sphere_in_HSE06": {"s": -0.002, "p": -0.006, "d": -0.001}, "isotropic_a_MHz": {"HSE06": 20.7, "DD-PBE0": 21.6, "r²SCAN": 21.9, "PBEsol": 18.6}, "axial_b_MHz": {"HSE06": 0.48, "DD-PBE0": 0.54, "r²SCAN": 0.59, "PBEsol": 0.38}, "principal_values_in_HSE06_MHz": [21.7, 20.3, 20.1], "axis_of_b_in_HSE06": "-0.40 0.79 -0.46"}, {"nucleus": "¹⁷O", "count": 1, "place_Å": "0.39 0.66 -2.08", "from_the_nearest_atom_with_the_most_spin_Å": 3.04, "neighbours": "1 Si at 1.62 Å and 1 Sn at 1.91 Å", "spin_on_each_atom": {"HSE06": 0.027, "DD-PBE0": 0.02, "r²SCAN": 0.038, "PBEsol": 0.051}, "spin_in_its_sphere_in_HSE06": {"s": 0.001, "p": 0.021}, "isotropic_a_MHz": {"HSE06": -7.4, "DD-PBE0": -7.79, "r²SCAN": -9.38, "PBEsol": -6.28}, "core's_part_of_a_in_HSE06_MHz": 3.51, "axial_b_MHz": {"HSE06": -4.82, "DD-PBE0": -3.66, "r²SCAN": -6.82, "PBEsol": -8.44}, "principal_values_in_HSE06_MHz": [-17.0, -2.86, -2.29], "axis_of_b_in_HSE06": "0.40 -0.31 0.86", "quadrupole_coupling_eQVzz/h_MHz": {"HSE06": -5.92, "DD-PBE0": -6.05, "r²SCAN": -5.5, "PBEsol": -5.41}, "η_in_HSE06": 0.51}, {"nucleus": "¹⁷O", "count": 1, "place_Å": "-0.09 -2.51 2.40", "from_the_nearest_atom_with_the_most_spin_Å": 3.01, "neighbours": "2 Si at 1.58 to 1.63 Å", "spin_on_each_atom": {"HSE06": 0.028, "DD-PBE0": 0.023, "r²SCAN": 0.035, "PBEsol": 0.041}, "spin_in_its_sphere_in_HSE06": {"s": 0.001, "p": 0.024}, "isotropic_a_MHz": {"HSE06": -2.25, "DD-PBE0": -3.13, "r²SCAN": -3.71, "PBEsol": -0.92}, "core's_part_of_a_in_HSE06_MHz": 4.07, "axial_b_MHz": {"HSE06": -5.13, "DD-PBE0": -4.29, "r²SCAN": -6.29, "PBEsol": -6.82}, "principal_values_in_HSE06_MHz": [-12.5, 2.94, 2.82], "axis_of_b_in_HSE06": "0.05 0.96 -0.26", "quadrupole_coupling_eQVzz/h_MHz": {"HSE06": -5.34, "DD-PBE0": -5.49, "r²SCAN": -5.05, "PBEsol": -4.97}, "η_in_HSE06": 0.31}, {"nucleus": "¹⁷O", "count": 1, "place_Å": "3.51 1.18 0.16", "from_the_nearest_atom_with_the_most_spin_Å": 2.99, "neighbours": "2 Si at 1.61 to 1.62 Å", "spin_on_each_atom": {"HSE06": 0.015, "DD-PBE0": 0.012, "r²SCAN": 0.02, "PBEsol": 0.025}, "spin_in_its_sphere_in_HSE06": {"s": 0.001, "p": 0.012}, "isotropic_a_MHz": {"HSE06": -5.68, "DD-PBE0": -5.69, "r²SCAN": -6.76, "PBEsol": -5.01}, "core's_part_of_a_in_HSE06_MHz": 1.9, "axial_b_MHz": {"HSE06": -2.64, "DD-PBE0": -2.11, "r²SCAN": -3.44, "PBEsol": -4.0}, "principal_values_in_HSE06_MHz": [-11.0, -3.06, -3.03], "axis_of_b_in_HSE06": "0.87 0.48 -0.12", "quadrupole_coupling_eQVzz/h_MHz": {"HSE06": -5.41, "DD-PBE0": -5.52, "r²SCAN": -5.12, "PBEsol": -5.06}, "η_in_HSE06": 0.21}, {"nucleus": "¹⁷O", "count": 1, "place_Å": "3.44 -1.08 -1.13", "from_the_nearest_atom_with_the_most_spin_Å": 3.3, "neighbours": "2 Si at 1.62 Å", "spin_on_each_atom": {"HSE06": 0.015, "DD-PBE0": 0.013, "r²SCAN": 0.017, "PBEsol": 0.02}, "spin_in_its_sphere_in_HSE06": {"s": 0.001, "p": 0.009}, "isotropic_a_MHz": {"HSE06": -6.07, "DD-PBE0": -6.15, "r²SCAN": -7.38, "PBEsol": -5.59}, "core's_part_of_a_in_HSE06_MHz": 1.45, "axial_b_MHz": {"HSE06": -2.09, "DD-PBE0": -1.79, "r²SCAN": -2.57, "PBEsol": -2.74}, "principal_values_in_HSE06_MHz": [-10.3, -4.0, -3.97], "axis_of_b_in_HSE06": "0.88 -0.10 -0.47", "quadrupole_coupling_eQVzz/h_MHz": {"HSE06": -5.2, "DD-PBE0": -5.3, "r²SCAN": -4.94, "PBEsol": -4.91}, "η_in_HSE06": 0.39}], "agreement_between_methods": {"about": "Each is against HSE06. The overlap is 1 − Σ|s − s′|/Σ(|s| + |s′|) over all atoms, and is 1 where their spins are the same. The counts and the mean are over the shells above that have a principal value of 5 MHz or more in HSE06, and the mean is of the changes' sizes, in the principal value whose axis lies nearest to that of HSE06's largest.", "DD-PBE0": {"overlap_of_the_atoms'_spins": 0.97, "shells_with_the_same_sign_of_a": "8 of 8", "same_strongest_shell": false, "mean_change_in_the_largest_principal_value_percent": 7}, "r²SCAN": {"overlap_of_the_atoms'_spins": 0.95, "shells_with_the_same_sign_of_a": "8 of 8", "same_strongest_shell": false, "mean_change_in_the_largest_principal_value_percent": 19}, "PBEsol": {"overlap_of_the_atoms'_spins": 0.87, "shells_with_the_same_sign_of_a": "8 of 8", "same_strongest_shell": true, "mean_change_in_the_largest_principal_value_percent": 16}}, "host_crystal": {"space_group": "P3_221", "primitive_cell_Å": ["4.9192 0.0000 0.0000", "-2.4596 4.2602 0.0000", "0.0000 0.0000 5.4160"], "supercell_matrix": [[-2, 1, 0], [-2, -3, 0], [2, 1, 2]], "nearest_image_Å": 13}, "run_times": ["a rough start in PBEsol or PBEsol+U, an HSE06 relaxation, and the couplings in HSE06 and then in the three other methods, in VASP (144 atoms): 5,201 s on 16 vCPUs (AMD EPYC)."]}